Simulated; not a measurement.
{"formula": "V2GaC", "space_group": "P6_3/mmc", "property": "dilute substitutional solute", "of": {"solute": "Co"}, "method": {"name": "r²SCAN supercell, relaxed in a fixed cell and corrected for its strain", "program": "dft", "known_error": "In pure non-magnetic metals, plain r²SCAN missed 22 measured heats of solution by 0.13 eV on average and up to 0.5, 32 changes of volume by 0.6 Å³ and up to 3.8, with transition metals' the worst, and 18 bindings with a vacancy by 0.07 eV and up to 0.2, and all three heats at saturation were 0.3 to 0.7 eV too high; no compound was checked."}, "notes": ["One atom of Co took the place of one of Ga or V or C in a supercell of 96 atoms that repeats every 10.1 Å, and the atoms were relaxed in the fixed cell. Each of three unlike sites was calculated."], "caution": "Some of these results are doubtful; see the notes after them.", "structure": {"cell": {"a": 2.916, "c": 12.786}, "sites": [["V", "4f", "1/3", "2/3", 0.586], ["Ga", "2c", "1/3", "2/3", 0.25], ["C", "2a", 0, 0, 0]], "relaxed_in": "r²SCAN", "starting_structure": "a calculated one from the Materials Project"}, "values": {"replaces": "Ga", "heat_of_solution_from_its_element_eV": 0.36, "chemical_potential_of_the_replaced_atom_for_that_heat_from_its_element_eV": -0.66, "heat_of_solution_at_saturation_eV": 0.52, "change_of_volume_Å3_per_solute_atom": -2.1, "solute_moment_μB": 1.9}, "ground_state": {"method": "r²SCAN", "program": "dft", "energy_above_hull_meV_per_atom": 0, "magnetic_order": "none"}, "notes_on_the_results": {"notes": ["Its heat of solution on Ga is 0.36 eV, counted from ferromagnetic fcc Co (space group Fm-3m, lower in r²SCAN than its usual form). That is for the growth of the host that favours the solute most, with a chemical potential, counted from the element at 0 K, of −0.66 eV for Ga, in equilibrium with solid V₂C from the Materials Project. The heat would be 0.75 eV on V and 3.04 eV on C, in the growth that favours each. So those differences needn't be site preferences. The Co prefers the site of Ga to that of V by 1.32 eV where the host is grown poorest in Ga, the site of V to that of Ga by 0.26 eV where it is poorest in V, and the site of Ga to that of V by 0.87 eV where it is poorest in C. At saturation the heat on Ga is 0.52 eV, with chemical potentials, counted from the elements at 0 K, of −0.16 eV for Co and −0.66 eV for Ga, in equilibrium with solid V₆C₅ from the Materials Project, solid V₂C from the Materials Project and solid Co₂VGa from the Materials Project. The higher the heat at saturation, the less dissolves. r²SCAN puts the magnetic metal Co too low in energy beside many of its compounds, so a heat that is counted from it may be some tenths of an eV too high, above all where the solute loses its moment.", "With the Co on Ga, relaxing moves the nearest atoms: 6 V by 0.01 Å inwards; 6 Ga by 0.11 Å inwards. The Co stays on the site, and as nearest neighbours has 6 V at 2.68 Å and 6 Ga at 2.81 Å. By the cell's stress and the host's bulk modulus, each atom of Co would shrink the crystal by 2.1 Å³, or 18% of a mean atom's volume. The Co has a moment of 1.86 μB. A real solute's may fluctuate or be screened, which this calculation can't show, and its size and heat depend on it. The cell has a net moment of 2.24 μB, along the solute's.", "On V the Co would change the volume by −1.8 Å³, has a moment of 1.18 μB, and has 3 C at 2.01 Å. On C it would change the volume by +8.7 Å³, ends 1.06 Å off the site, has next to no moment, and has 3 V at 2.09 Å.", "No site between the atoms was calculated. Each cell was relaxed again after the Co had been pushed 0.3 Å off its place, so that no symmetry could hold it. That lowered the cell's energy by 0.62 eV for the lone Co on C, and the results above are for that form. A lower form may still have been missed. Zero-point motion and the entropy of vibrations are left out."]}, "run_times": {"this_property": ["Choice of a supercell: 3 s on 16 vCPUs (AMD EPYC).", "r²SCAN single point (8 atoms, 2,160 k-points): 11 s on 4 vCPUs (Intel Xeon 6975P-C).", "r²SCAN single point, 2 runs (8 atoms, 2,160 k-points): 15 to 16 s each on 4 vCPUs (AMD EPYC).", "r²SCAN single point, 8 runs (96 atoms): from 76 s to 14 min (both of those: 3×3×3 k-mesh, spin-polarised) on 16 vCPUs (AMD EPYC), summing to 47 min.", "r²SCAN relaxation in a fixed cell, 15 runs (96 atoms, 3×3×3 k-mesh): from 35 s (4 steps) to 28 min (spin-polarised, 9 steps) on 16 vCPUs (AMD EPYC), summing to 82 min.", "Together these used 34 vCPU-hours.", "Its runs, timed or not, include those on the perfect crystal, but not any shared ones behind its elements' energies and its competing phases."]}}